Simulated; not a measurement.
{"formula": "Y4Pt3Ga16", "space_group": "P4/mmm", "property": "optical response and colour of a metal", "method": {"name": "r²SCAN", "program": "dft", "known_error": "In our tests on 21 metals, its reflectance near 633 nm missed the measured one by 4 percentage points in the median, but by 19 to 28 in copper, TiN and AuAl₂, and in an earlier test by 38 in VN."}, "notes": ["The spectrum is that of independent particles, without local fields or spin–orbit coupling. The free electrons' damping isn't calculated, but taken as 0.1 eV. The transitions between bands are smeared by 0.1 eV, and their lifetimes, which would smooth peaks and dips, are left out.", "A reflectance is a flat surface's at normal incidence, and the colour is that of its mirror reflection in daylight. They and ε are means over polarisations. The film is free-standing and has that mean ε, and the sunlight is AM1.5G. The sphere is far smaller than the wavelength, and a value for a range is a mean over photon energy.", "The lowest plasmon is taken as the first energy at which ε₁ rises through zero with an ε₂ under 2, or under 5 if that zero is sharp. The strongest peak of energy loss can lie far higher. Over 8 eV ε₁ often grazes zero, so the plasmon can be many eV wide, and another zero could have counted. Its energy hasn't been tested against measurement."], "structure": {"cell": {"a": 6.168, "c": 11.016}, "sites": [["Y", "4i", 0, 0.5, 0.1915], ["Pt", "1a", 0, 0, 0], ["Pt", "2e", 0, 0.5, 0.5], ["Ga", "2g", 0, 0, 0.2324], ["Ga", "2h", 0.5, 0.5, 0.2015], ["Ga", "4j", 0.2915, 0.2915, 0], ["Ga", "8r", 0.2528, 0.2528, 0.3762]], "relaxed_in": "r²SCAN", "starting_structure": "a calculated one from the Alexandria database"}, "values": {"unscreened_plasma_energy_of_free_electrons_eV": 3.42, "least_unscreened_plasma_energy_over_polarisations_eV": 2.18, "polarisation_of_plasmon_and_onset": "across c", "lowest_plasmon_eV": 14.33, "interband_onset_eV": null, "reflectance_percent": {"450 nm": 60, "550 nm": 60, "633 nm": 62, "650 nm": 62}, "permittivity_at_633_nm": {"ε1": -1.6, "ε2": 31}, "interband_ε2": {"0.5 eV": 45, "0.75 eV": 29, "1 eV": 38, "1.25 eV": 35, "1.5 eV": 36, "2 eV": 30, "3 eV": 20, "5 eV": 9.6}, "plasmonic_quality_−ε1/ε2_at_633_nm": 0.05, "colour_CIELAB": {"L*": 82, "a*": 1, "b*": 1, "C*": 1}, "sunlight_absorbed_by_an_opaque_piece_percent": 39, "daylight_through_a_10_nm_film_percent": 16, "width_of_hyperbolic_range_eV": 0.0, "absorption_of_a_small_sphere_in_water_um2_per_um3": {"400 to 700 nm": 11, "700 to 1350 nm": 3.4}, "mean_interband_ε2_from_800_to_2500_nm": 35}, "ground_state": {"method": "r²SCAN", "program": "dft", "energy_above_hull_meV_per_atom": 0, "magnetic_order": "none"}, "notes_on_the_results": {"notes": ["The free electrons' plasma energy is 3.42 eV (3.9 across c and 2.2 along c). The plasmon is given for light polarised across c, where the crystal conducts best. That polarisation's ε₁ first rises through zero at 0.76 eV, but with an ε₂ of 33 that is too damped to count as a plasmon. The lowest zero that is sharp, or has little loss, is the plasmon at 14.33 eV.", "For light polarised across c, the ε₂ of the transitions between bands is already over 1 at 0.3 eV, the lowest energy that is looked at, so no onset is given. A clear window, in which it stays under 1 just above the plasmon, is looked for only where the plasmon lies under 5 eV.", "At 633 nm, by axis, ε is −4.2 + 31i across c and 3.6 + 31i along c. Depending on the polarisation, it reflects 63% across c and 59% along c, a contrast of 4 points.", "The absorption of a small sphere of it in water has no strong, clear peak between 0.5 and 5 eV, but rises to 56 μm² per μm³ by 5 eV. The sphere's plasmon needs ε₁ near −3.5 and a small ε₂.", "From 1.76 eV to 2.48 eV, ε₁ is negative for one polarisation and positive for another, and that is the widest of several such stretches. But to count as hyperbolic it has to be larger in size than ε₂ in both, and no such range is 0.05 eV wide. Within that stretch it comes nearest at 2.20 eV, where ε is −5.7 + 25i across c and 6.2 + 29i along c."]}, "run_times": {"this_property": ["r²SCAN single point with independent-particle optics (23 atoms, 150 k-points, 75-point k-mesh for the optics, 313 bands, k·p interpolation between the k-points): 6.6 min on 4 vCPUs (Intel Xeon)."]}}